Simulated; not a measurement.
{"formula": "In2Sn2S5", "space_group": "C2/m", "property": "band gap", "method": {"name": "HSE06, without phonons or spin–orbit coupling, but for the values that name the coupling", "program": "dft", "known_error": "In our tests on 27 semiconductors to which it gave under 1 eV, HSE06 missed the measured gap by 0.2 eV on average."}, "notes": ["The change that spin–orbit coupling makes to the gap is from HSE06 made self-consistent with it."], "structure": {"cell": {"a": 17.061, "b": 4.065, "c": 6.538, "beta": 96.12}, "sites": [["In", "4i", 0.1412, 0, 0.8843], ["Sn", "4i", 0.441, 0, 0.672], ["S", "2a", 0, 0, 0], ["S", "4i", 0.1431, 0, 0.516], ["S", "4i", 0.3213, 0, 0.9053]], "relaxed_in": "r²SCAN+rVV10", "starting_structure": "a calculated one from the Alexandria database"}, "values": {"band_gap_eV": 0.61, "gap_type": "direct", "valence_top_at": "Γ", "conduction_bottom_at": "Γ", "least_direct_gap_eV": 0.61, "band_gap_with_spin_orbit_eV": 0.6, "least_direct_gap_with_spin_orbit_eV": 0.6}, "ground_state": {"method": "r²SCAN+rVV10", "program": "dft", "energy_above_hull_meV_per_atom": 85, "band_gap_eV": 0.3, "band_gap_with_spin_orbit_eV": 0.29, "magnetic_order": "none"}, "notes_on_the_results": {"notes": ["The coupling changes the ground state's gap by at most a third, and on average narrows its direct gaps by under a third of the least one, so the bands are taken not to be inverted by it."]}, "run_times": {"this_property": ["HSE06 single point with band energies, 2 runs (9 atoms, 80 k-points): 28 s (bands at 5 k-points) and 34 s (bands at 3 k-points) on 16 vCPUs (AMD EPYC).", "HSE06 single point with band energies, 4 runs (9 atoms): from 13 s (36 k-points, bands at 2 k-points) to 17 s (48 k-points, bands at 5 k-points) on 16 vCPUs (AMD EPYC), summing to 61 s.", "HSE06+SOC single point (9 atoms, 48 k-points): 84 s on 16 vCPUs (AMD EPYC).", "HSE06+SOC single point with band energies (9 atoms, 48 k-points, bands at 5 k-points): 92 s on 16 vCPUs (AMD EPYC).", "Together these used 80 vCPU-minutes."]}}